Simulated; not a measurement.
{"formula": "Sc5Rh6Sn", "space_group": "Immm", "property": "relaxed structure and formation energy", "method": {"name": "r²SCAN", "program": "dft", "known_error": "On alloys and other crystals with few anions or none in our tests, it missed measured formation enthalpies by 0.05 eV per atom and volumes by 1.5% on average. Its competing phases and elements may have used any of our builds. Put on one zero, their energies agreed within 0.13 meV per atom in nine of ten, but about one magnetic run in fifty ended in another state."}, "notes": ["A learned potential took the relaxation's first steps, and DFT finished it. No distortion of lower symmetry was looked for, except any that an order of spins or orbitals brings, so the crystal may be unstable against one.", "The values with spin–orbit coupling rest on a further run, with no atom moved. All the others leave it out.", "The hull is built from a list of measured and predicted phases of these elements, in the same method. Most of those were relaxed by a learned potential and then loosely by DFT, which in a few left the potential's cell as it was.", "In our tests the cohesive energies of 22 transition metals missed by 0.4 eV per atom on average, and a compound carries its elements' errors in proportion.", "The states at the Fermi level are averaged over about 0.1 eV.", "A label such as Sc1 counts that element's sites, in the structure's order.", "The formation energy is relative to hcp Sc (ferromagnetic in r²SCAN, unlike the real metal; the moments lower that metal by about 40 meV per Sc atom), fcc Rh and grey Sn.", "r²SCAN puts grey tin, the reference for Sn, about 0.1 eV per atom too far below white tin, the metal (against the real difference in Mehl et al., arXiv:2010.07168). So a metal's formation energy can be about 0.1 eV too high for each Sn atom, as our fit to measured intermetallics also finds, with a wide scatter. That changes its energy above the hull only where elemental Sn is a competing phase."], "caution": "Some of these results are doubtful; see the notes after them.", "structure": {"cell": {"a": 4.537, "b": 6.414, "c": 13.592}, "sites": [["Sc", "2a", 0, 0, 0], ["Sc", "4i", 0, 0, 0.3377], ["Sc", "4j", 0.5, 0, 0.1687], ["Rh", "4h", 0, 0.2561, 0.5], ["Rh", "8l", 0, 0.2479, 0.1674], ["Sn", "2d", 0.5, 0, 0.5]], "relaxed_in": "r²SCAN", "before_relaxation": {"source": "a guess, made by putting other elements into another crystal's structure, and relaxing or resizing it with learned potentials", "space_group": "Immm", "cell": {"a": 4.529, "b": 6.429, "c": 13.583}, "sites": [["Sc", "2a", 0, 0, 0], ["Sc", "4i", 0, 0, 0.3351], ["Sc", "4j", 0.5, 0, 0.1676], ["Rh", "4h", 0, 0.2541, 0.5], ["Rh", "8l", 0, 0.2487, 0.1677], ["Sn", "2d", 0.5, 0, 0.5]]}}, "values": {"formation_energy_eV_per_atom": -1.021, "energy_above_hull_meV_per_atom": 10, "cohesive_energy_eV_per_atom": 5.69, "band_gap_eV": 0.0, "states_at_fermi_level_per_eV_per_atom": 0.43, "unenhanced_sommerfeld_coefficient_mJ_per_K2_per_mol_of_atoms": 1.02, "density_g_per_cm3": 8.07, "volume_Å3_per_atom": 16.48, "magnetic_order": "none", "formation_energy_with_spin_orbit_eV_per_atom": -1.017, "band_gap_with_spin_orbit_eV": 0.0, "states_at_fermi_level_with_spin_orbit_per_eV_per_atom": 0.43, "dimensions_of_bonding": 3, "is_polar": false, "nearest_neighbours_Å": {"Sc–Rh": 2.75, "Rh–Sn": 2.79}, "neighbours": {"Sc1": "8 Rh (4 at 2.76 and 4 at 2.78 Å), 2 Sn at 3.21 Å and 4 Sc at 3.23 Å", "Sc2": "8 Rh (2 at 2.75, 4 at 2.79 and 2 at 2.81 Å), 2 Sn at 3.16 Å and 4 Sc (2 at 3.21 and 2 at 3.23 Å)", "Sc3": "8 Rh (2 at 2.75, 4 at 2.77 and 2 at 2.78 Å) and 6 Sc (2 at 3.21 and 4 at 3.23 Å)", "Rh1": "6 Sc (2 at 2.75, 2 at 2.76 and 2 at 2.78 Å), 2 Sn at 2.80 Å and 6 Rh (1 at 3.13, 4 at 3.21 and 1 at 3.28 Å)", "Rh2": "7 Sc at 2.75 to 2.81 Å, 1 Sn at 2.79 Å and 6 Rh at 3.18 to 3.23 Å", "Sn": "8 Rh (4 at 2.79 and 4 at 2.80 Å) and 6 Sc (4 at 3.16 and 2 at 3.21 Å)"}, "lowest_mixture_of_other_formulas": [{"formula": "ScRh", "space_group": "Pm-3m", "share_of_atoms": 0.667, "formation_energy_eV_per_atom": -1.075, "structure_is_from": "the Materials Project"}, {"formula": "ScRh2Sn", "space_group": "I4/mmm", "share_of_atoms": 0.333, "formation_energy_eV_per_atom": -0.942, "structure_is_from": "OQMD"}], "energy_above_that_mixture_meV_per_atom": 10}, "notes_on_the_results": {"notes": ["Another structure of this formula, one from Alexandria in space group Cmmm, lies 2 meV per atom above the crystal, which counts as a tie, and has nearly the same volume.", "The relaxed crystal is itself among the listed phases, one built by analogy with a form of Rh₆Cd₅Sn.", "No lower state came from starting with parallel spins."]}, "run_times": {"relaxation_and_ground_state": ["The learned potential PET-MAD, first guess at the structure, which DFT may not use (12 atoms): 19 s on 4 vCPUs (AMD EPYC).", "r²SCAN single point, 4 runs (12 atoms): from 14 s (160 k-points, light settings) to 34 s (48 k-points, spin-polarised) on 4 vCPUs, summing to 86 s.", "r²SCAN single point (12 atoms, 480 k-points): 11 s on 16 vCPUs (Intel Xeon).", "r²SCAN relaxation, 2 runs (12 atoms, 5 steps): 8 s (192 k-points) and 12 s (480 k-points) on 16 vCPUs (AMD EPYC).", "r²SCAN single point with band energies (12 atoms, 240 k-points, bands at 193 k-points): 13 s on 16 vCPUs (AMD EPYC).", "r²SCAN single point with density of states (12 atoms, 135 k-points, 1,080-point k-mesh for the density of states): 13 s on 16 vCPUs (Intel Xeon).", "r²SCAN+SOC single point with density of states (12 atoms, 135 k-points, 1,080-point k-mesh for the density of states): 61 s on 16 vCPUs (Intel Xeon).", "Together these used 38 vCPU-minutes."]}}